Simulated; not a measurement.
{"material": "CuZn on 4H-SiC(000-1)", "family": "contacts to silicon carbide", "design": {"semiconductor": "4H-SiC", "face": "(000-1)", "contact": "CuZn"}, "name": "CuZn on 4H-SiC(000-1)", "semiconductor": "4H-SiC", "semiconductor_face": "(000-1)", "contact": "CuZn", "contact_structure": "relaxed from COD 9008814", "contact_space_group": "Pm-3m", "spin": "none, so any magnetic order is left out", "terminating_element": null, "segregated_element": null, "method": "Periodic cells of alternating semiconductor and contact, each with two interfaces and its own orientation of the contact, which takes the strain. The learned potential PET-MAD chose each cell's endings and arrangement. Our DFT code then relaxed all but the semiconductor's middle in r²SCAN (PAW, 480 eV). A barrier joins r²SCAN's Fermi level to the bulk's HSE06 band edges through the electrostatic potential in that middle, with spin–orbit coupling in the valence edge. It is the named face's, and the interface energy is the mean of that face's and the opposite one's. The interface energy is against the bulk semiconductor and the strained contact, whose strain energy is the learned potential's, at the chemical potentials given, which are in the middle of any range that is left free, and against the pure element for any added atoms. That with no reservoir has each cell at the potentials that favour it least, of those that the two crystals allow. A relaxation has settled once its forces are under 0.12 eV/Å and the next step promises under 0.03 eV, or once they are under 0.35 eV/Å and two steps have gained under 0.03 eV.", "check_against_measurements": {"summary": "This method failed its comparison with measurements on such contacts. Against 8 published barriers of cleanly laid or reacted contacts on bare 6H-SiC, it was 0.39 eV off (root mean square), and 0.18 eV too high on average. Seven more, on oxygen-covered 3C-SiC, were 0.71 eV too low. Over all 15, the difference between two contacts was 0.51 eV off, which is worse than the 0.41 eV of predicting none, and had the right sign in only 12 of 23 pairs that differ by 0.2 eV or more. Most compounds, and interface energies, are unchecked. The calculated gaps are 0.11 to 0.14 eV under the measured ones in Hara's thesis (Kyoto University). So these values are this method's, and aren't known to be a real contact's.", "properties": {}}, "notes": ["with one cell, the barrier is that of the arrangement found, and another search could give a different one", "on this polar face the barrier is rough, as the potential's slope in the semiconductor's middle is followed in a straight line to the face", "every interface is clean and at 0 K; the search lets the outer 3 to 4 Å of each crystal mix, which for a reactive metal can take up most or all of the contact, as that may be only 11 Å thick", "the search is short and can miss the lowest arrangement, and the barriers have no image lowering or band bending", "the k-mesh is shifted to leave out the zone's centre, so states at a band's very edge aren't sampled; a negative barrier means that the Fermi level lies in the band, and its size is rough", "VASP supplied the band edges' small steps from the k-mesh to the true extrema, and the spin–orbit shift", "the search could add or remove outer atoms, so the element that meets the contact needn't be the one that usually ends this face"], "caution": "Some of these results are doubtful; see the notes after them.", "electron_barrier_eV": 2.84, "hole_barrier_eV": 0.3, "hse06_band_gap_eV": 3.14, "interface_energy_J_per_m2": 2.35, "interface_energy_with_no_reservoir_J_per_m2": 2.42, "values_are": "means over the cells", "cells_without_a_result": 0, "barrier_standard_error_eV": 0.27, "barrier_standard_error_is": "from the 0.27 eV by which such a contact's cells usually scatter", "chemical_potentials_against_the_elements_eV": {"Si": -0.36, "C": -0.36, "Cu": -0.11, "Zn": -0.11}, "cells": [{"contact_face": "(111)", "contact_strains_percent": [-1.5, -1.5], "area_angstrom2": 57.4, "formula": "C63Cu27Si63Zn32", "electron_barrier_eV": 2.84, "hole_barrier_eV": 0.3, "interface_energy_J_per_m2": 2.35, "rough_electron_barrier_at_the_opposite_face_eV": 1.55, "k_mesh": [4, 4, 1], "largest_force_eV_per_angstrom": 0.11, "relaxation_settled": true, "thickest_mixed_layer_angstrom": 0.0, "contact_atoms": 59, "contact_atoms_over_3.6_angstrom_from_the_semiconductors": 45, "structure_from_the_learned_potential": {"lattice_angstrom": [[6.152, 5.327, 0.0], [-7.689, 2.664, 0.0], [3.076, -0.925, 36.356]], "species": ["Cu", "Cu", "Cu", "Cu", "Zn", "Zn", "Zn", "Zn", "Cu", "Cu", "Cu", "Zn", "Zn", "Zn", "Zn", "Si", "Si", "Si", "Si", "Si", "Si", "Si", "C", "C", "C", "C", "C", "C", "C", "Si", "Si", "Si", "Si", "Si", "Si", "Si", "C", "C", "C", "C", "C", "C", "C", "Si", "Si", "Si", "Si", "Si", "Si", "Si", "C", "C", "C", "C", "C", "C", "C", "Si", "Si", "Si", "Si", "Si", "Si", "Si", "C", "C", "C", "C", "C", "C", "C", "Si", "Si", "Si", "Si", "Si", "Si", "Si", "C", "C", "C", "C", "C", "C", "C", "Si", "Si", "Si", "Si", "Si", "Si", "Si", "C", "C", "C", "C", "C", "C", "C", "Si", "Si", "Si", "Si", "Si", "Si", "Si", "C", "C", "C", "C", "C", "C", "C", "Si", "Si", "Si", "Si", "Si", "Si", "Si", "C", "C", "C", "C", "C", "C", "C", "Si", "Si", "Si", "Si", "Si", "Si", "Si", "C", "C", "C", "C", "C", "C", "C", "Zn", "Zn", "Zn", "Zn", "Cu", "Cu", "Cu", "Cu", "Zn", "Zn", "Zn", "Zn", "Cu", "Cu", "Cu", "Cu", "Zn", "Zn", "Zn", "Zn", "Cu", "Cu", "Cu", "Cu", "Zn", "Zn", "Zn", "Zn", "Cu", "Cu", "Cu", "Cu", "Zn", "Zn", "Zn", "Zn", "Cu", "Cu", "Cu", "Cu", "Zn", "Zn", "Zn", "Zn"], "cartesian_positions_angstrom": [[-1.561, 2.738, -15.035], [1.502, 5.387, -14.891], [-2.294, 6.688, -14.928], [-5.33, 4.016, -14.94], [-0.008, 7.158, -14.046], [0.749, 3.112, -14.02], [-3.024, 4.472, -13.945], [3.834, 5.856, -14.028], [-0.027, 0.667, -12.929], [-4.04, 2.363, -12.984], [-0.531, 5.027, -12.975], [-1.529, 2.696, -12.678], [-5.378, 4.397, -12.522], [-2.65, 6.503, -12.505], [1.905, 5.132, -12.51], [-0.013, 0.029, -10.457], [-4.584, 2.668, -10.466], [-0.012, 5.309, -10.467], [3.048, 5.3, -10.371], [-3.088, 5.375, -10.374], [1.583, 2.657, -10.373], [-1.534, 2.666, -10.358], [-1.52, 6.236, -9.774], [1.515, 6.226, -9.776], [-6.142, 3.531, -9.773], [-1.558, 0.878, -9.765], [0.024, 3.546, -9.772], [-3.076, 3.58, -9.775], [3.077, 3.555, -9.69], [-1.528, 6.222, -7.881], [1.53, 6.222, -7.883], [-6.149, 3.544, -7.881], [-1.54, 0.883, -7.876], [0.01, 3.555, -7.88], [-3.079, 3.561, -7.881], [3.078, 3.553, -7.834], [-1.534, 4.442, -7.264], [0.001, 1.774, -7.263], [-3.079, 1.78, -7.263], [0.001, 7.105, -7.246], [-4.617, 4.435, -7.242], [4.622, 4.44, -7.242], [1.536, 4.449, -7.243], [0.001, 1.778, -5.36], [1.535, 4.446, -5.35], [-4.616, 4.438, -5.349], [4.618, 4.443, -5.349], [-3.077, 1.779, -5.36], [-1.538, 4.443, -5.36], [-0.0, 7.106, -5.352], [-6.154, 3.553, -4.719], [3.076, 3.554, -4.722], [-3.075, 3.553, -4.723], [-1.536, 6.216, -4.719], [-1.538, 0.892, -4.724], [-0.002, 3.553, -4.724], [1.538, 6.22, -4.72], [-6.152, 3.552, -2.832], [3.076, 3.552, -2.832], [-3.076, 3.552, -2.832], [-1.538, 6.215, -2.832], [-1.538, 0.888, -2.832], [0.0, 3.552, -2.832], [1.538, 6.215, -2.832], [-4.614, 2.664, -2.209], [-3.076, 5.327, -2.209], [-1.538, 2.664, -2.209], [0.0, 5.327, -2.209], [0.0, 0.0, -2.209], [1.538, 2.664, -2.209], [3.076, 5.327, -2.209], [-4.614, 2.664, -0.315], [-3.076, 5.327, -0.315], [-1.538, 2.664, -0.315], [0.0, 5.327, -0.315], [0.0, 0.0, -0.315], [1.538, 2.664, -0.315], [3.076, 5.327, -0.315], [-6.152, 3.552, 0.315], [3.076, 3.552, 0.315], [-3.076, 3.552, 0.315], [-1.538, 6.215, 0.315], [-1.538, 0.888, 0.315], [0.0, 3.552, 0.315], [1.538, 6.215, 0.315], [-6.152, 3.552, 2.203], [3.076, 3.552, 2.203], [-3.076, 3.552, 2.203], [-1.538, 6.215, 2.203], [-1.538, 0.888, 2.203], [0.0, 3.552, 2.203], [1.538, 6.215, 2.203], [0.0, 1.776, 2.826], [1.538, 4.44, 2.826], [-4.614, 4.44, 2.826], [4.614, 4.44, 2.826], [-3.076, 1.776, 2.826], [-1.538, 4.44, 2.826], [0.0, 7.103, 2.826], [0.001, 1.778, 4.731], [1.536, 4.438, 4.731], [-4.614, 4.437, 4.73], [4.614, 4.439, 4.729], [-3.078, 1.775, 4.73], [-1.537, 4.437, 4.731], [0.001, 7.104, 4.73], [-6.154, 3.552, 5.354], [3.074, 3.549, 5.348], [-3.075, 3.551, 5.353], [-1.536, 6.213, 5.349], [-1.539, 0.889, 5.348], [-0.001, 3.551, 5.361], [1.536, 6.212, 5.354], [-1.54, 0.889, 7.25], [-1.534, 6.211, 7.251], [3.072, 3.545, 7.25], [1.537, 6.209, 7.262], [-3.074, 3.549, 7.261], [-6.155, 3.551, 7.262], [-0.0, 3.548, 7.276], [3.085, 5.316, 7.851], [6.139, 5.32, 7.852], [-3.075, 5.335, 7.851], [-4.615, 2.66, 7.841], [-1.54, 2.657, 7.878], [-0.002, 5.327, 7.877], [1.541, 2.66, 7.879], [3.096, 5.305, 9.769], [6.125, 5.314, 9.77], [-3.071, 5.35, 9.769], [-4.614, 2.659, 9.759], [-1.547, 2.666, 9.825], [0.01, 5.327, 9.824], [1.537, 2.647, 9.826], [-3.095, 3.574, 10.31], [1.57, 6.213, 10.31], [-6.166, 3.517, 10.312], [-0.0, 3.547, 10.371], [-1.542, 0.891, 10.418], [3.07, 3.54, 10.419], [-1.529, 6.21, 10.417], [-3.405, 4.232, 12.147], [2.296, 6.153, 12.149], [-6.581, 2.918, 12.152], [0.003, 3.548, 12.346], [-1.385, 0.992, 12.428], [2.913, 3.627, 12.432], [-1.529, 6.027, 12.425], [-4.612, 2.663, 13.55], [1.569, 2.005, 13.851], [4.62, 4.44, 13.985], [0.546, 5.682, 13.842], [-2.117, 2.968, 13.846], [2.942, 6.189, 14.58], [-3.747, 4.781, 14.583], [-0.72, 7.673, 14.592], [0.004, 3.556, 14.859], [-0.859, 1.29, 15.418], [-4.611, 2.672, 15.904], [2.398, 3.934, 15.424], [-1.526, 5.431, 15.457], [0.819, 5.658, 16.332], [4.618, 4.445, 16.496], [-2.219, 3.196, 16.34], [1.418, 1.804, 16.349], [3.072, 6.288, 17.195], [-0.704, 7.51, 17.206], [-0.001, 3.565, 17.367], [-3.882, 4.85, 17.204], [-1.583, 5.353, 18.109], [2.36, 4.035, 18.026], [-4.61, 2.673, 18.351], [-0.758, 1.276, 18.02], [0.757, 5.734, 18.892], [4.612, 4.451, 18.985], [-2.252, 3.098, 18.89], [1.514, 1.834, 18.879], [-3.817, 4.855, 19.772], [-0.024, 3.591, 19.891], [-0.738, 7.535, 19.771], [3.049, 6.247, 19.766], [-1.554, 5.36, 20.807], [2.324, 4.009, 20.634], [-4.606, 2.682, 20.823], [-0.773, 1.307, 20.627]]}, "structure_relaxed_in_r2scan": {"lattice_angstrom": [[6.152, 5.327, 0.0], [-7.689, 2.664, 0.0], [3.076, -0.964, 36.315]], "species": ["Cu", "Cu", "Cu", "Cu", "Zn", "Zn", "Zn", "Zn", "Cu", "Cu", "Cu", "Zn", "Zn", "Zn", "Zn", "Si", "Si", "Si", "Si", "Si", "Si", "Si", "C", "C", "C", "C", "C", "C", "C", "Si", "Si", "Si", "Si", "Si", "Si", "Si", "C", "C", "C", "C", "C", "C", "C", "Si", "Si", "Si", "Si", "Si", "Si", "Si", "C", "C", "C", "C", "C", "C", "C", "Si", "Si", "Si", "Si", "Si", "Si", "Si", "C", "C", "C", "C", "C", "C", "C", "Si", "Si", "Si", "Si", "Si", "Si", "Si", "C", "C", "C", "C", "C", "C", "C", "Si", "Si", "Si", "Si", "Si", "Si", "Si", "C", "C", "C", "C", "C", "C", "C", "Si", "Si", "Si", "Si", "Si", "Si", "Si", "C", "C", "C", "C", "C", "C", "C", "Si", "Si", "Si", "Si", "Si", "Si", "Si", "C", "C", "C", "C", "C", "C", "C", "Si", "Si", "Si", "Si", "Si", "Si", "Si", "C", "C", "C", "C", "C", "C", "C", "Zn", "Zn", "Zn", "Zn", "Cu", "Cu", "Cu", "Cu", "Zn", "Zn", "Zn", "Zn", "Cu", "Cu", "Cu", "Cu", "Zn", "Zn", "Zn", "Zn", "Cu", "Cu", "Cu", "Cu", "Zn", "Zn", "Zn", "Zn", "Cu", "Cu", "Cu", "Cu", "Zn", "Zn", "Zn", "Zn", "Cu", "Cu", "Cu", "Cu", "Zn", "Zn", "Zn", "Zn"], "cartesian_positions_angstrom": [[-1.561, 2.763, -15.025], [1.498, 5.439, -14.857], [-2.294, 6.7, -14.904], [-5.356, 4.035, -14.932], [-0.014, 7.189, -13.935], [0.755, 3.112, -13.961], [-3.031, 4.492, -13.909], [3.816, 5.879, -13.97], [-0.056, 0.726, -12.871], [-4.005, 2.366, -12.941], [-0.548, 5.015, -12.959], [-1.539, 2.729, -12.676], [-5.369, 4.368, -12.501], [-2.654, 6.544, -12.475], [1.868, 5.139, -12.478], [-0.015, 0.02, -10.454], [-4.581, 2.658, -10.467], [-0.008, 5.298, -10.474], [3.043, 5.289, -10.361], [-3.083, 5.37, -10.366], [1.586, 2.644, -10.372], [-1.532, 2.653, -10.361], [-1.512, 6.225, -9.783], [1.514, 6.224, -9.78], [-6.144, 3.519, -9.783], [-1.564, 0.869, -9.782], [0.028, 3.531, -9.796], [-3.071, 3.576, -9.793], [3.077, 3.545, -9.697], [-1.524, 6.217, -7.878], [1.527, 6.222, -7.878], [-6.15, 3.535, -7.878], [-1.545, 0.877, -7.877], [0.013, 3.546, -7.884], [-3.078, 3.559, -7.882], [3.077, 3.548, -7.83], [-1.531, 4.437, -7.272], [0.001, 1.769, -7.271], [-3.078, 1.778, -7.268], [0.001, 7.101, -7.244], [-4.617, 4.43, -7.248], [4.623, 4.434, -7.248], [1.536, 4.445, -7.249], [0.0, 1.774, -5.359], [1.536, 4.442, -5.35], [-4.614, 4.434, -5.349], [4.618, 4.439, -5.349], [-3.076, 1.777, -5.358], [-1.536, 4.438, -5.36], [0.0, 7.102, -5.347], [-6.154, 3.551, -4.727], [3.076, 3.55, -4.73], [-3.073, 3.551, -4.731], [-1.537, 6.212, -4.727], [-1.538, 0.889, -4.732], [-0.0, 3.549, -4.732], [1.539, 6.216, -4.727], [-6.152, 3.552, -2.832], [3.076, 3.552, -2.832], [-3.076, 3.552, -2.832], [-1.538, 6.215, -2.832], [-1.538, 0.888, -2.832], [0.0, 3.552, -2.832], [1.538, 6.215, -2.832], [-4.614, 2.664, -2.209], [-3.076, 5.327, -2.209], [-1.538, 2.664, -2.209], [0.0, 5.327, -2.209], [0.0, 0.0, -2.209], [1.538, 2.664, -2.209], [3.076, 5.327, -2.209], [-4.614, 2.664, -0.315], [-3.076, 5.327, -0.315], [-1.538, 2.664, -0.315], [0.0, 5.327, -0.315], [0.0, 0.0, -0.315], [1.538, 2.664, -0.315], [3.076, 5.327, -0.315], [-6.152, 3.552, 0.315], [3.076, 3.552, 0.315], [-3.076, 3.552, 0.315], [-1.538, 6.215, 0.315], [-1.538, 0.888, 0.315], [0.0, 3.552, 0.315], [1.538, 6.215, 0.315], [-6.152, 3.552, 2.203], [3.076, 3.552, 2.203], [-3.076, 3.552, 2.203], [-1.538, 6.215, 2.203], [-1.538, 0.888, 2.203], [0.0, 3.552, 2.203], [1.538, 6.215, 2.203], [0.0, 1.776, 2.826], [1.538, 4.44, 2.826], [-4.614, 4.44, 2.826], [4.614, 4.44, 2.826], [-3.076, 1.776, 2.826], [-1.538, 4.44, 2.826], [0.0, 7.103, 2.826], [-0.002, 1.778, 4.725], [1.536, 4.438, 4.726], [-4.615, 4.438, 4.725], [4.613, 4.44, 4.724], [-3.078, 1.778, 4.725], [-1.536, 4.44, 4.726], [0.001, 7.104, 4.725], [-6.156, 3.553, 5.352], [3.075, 3.55, 5.347], [-3.074, 3.554, 5.353], [-1.536, 6.216, 5.347], [-1.54, 0.89, 5.347], [-0.001, 3.552, 5.361], [1.538, 6.213, 5.353], [-1.542, 0.892, 7.239], [-1.535, 6.217, 7.238], [3.074, 3.549, 7.238], [1.536, 6.212, 7.249], [-3.072, 3.555, 7.249], [-6.157, 3.556, 7.248], [-0.001, 3.552, 7.264], [3.085, 5.318, 7.853], [6.137, 5.325, 7.852], [-3.073, 5.343, 7.852], [-4.615, 2.665, 7.838], [-1.542, 2.661, 7.878], [-0.004, 5.333, 7.876], [1.542, 2.665, 7.876], [3.094, 5.31, 9.756], [6.124, 5.322, 9.754], [-3.072, 5.354, 9.755], [-4.615, 2.666, 9.738], [-1.543, 2.672, 9.806], [0.006, 5.328, 9.801], [1.531, 2.66, 9.802], [-3.094, 3.574, 10.302], [1.563, 6.222, 10.298], [-6.164, 3.529, 10.298], [-0.003, 3.554, 10.361], [-1.541, 0.898, 10.411], [3.066, 3.545, 10.412], [-1.529, 6.215, 10.411], [-3.431, 4.253, 12.121], [2.302, 6.174, 12.12], [-6.563, 2.892, 12.116], [0.022, 3.563, 12.319], [-1.397, 0.938, 12.432], [2.963, 3.671, 12.438], [-1.575, 6.072, 12.438], [-4.608, 2.673, 13.548], [1.578, 1.983, 13.845], [4.622, 4.449, 14.081], [0.592, 5.682, 13.86], [-2.135, 2.985, 13.853], [2.959, 6.2, 14.555], [-3.751, 4.796, 14.579], [-0.702, 7.665, 14.584], [0.013, 3.535, 14.822], [-0.859, 1.277, 15.442], [-4.601, 2.662, 15.91], [2.402, 3.951, 15.446], [-1.518, 5.423, 15.439], [0.797, 5.667, 16.354], [4.627, 4.419, 16.562], [-2.219, 3.195, 16.34], [1.426, 1.802, 16.333], [3.075, 6.27, 17.171], [-0.699, 7.522, 17.201], [-0.004, 3.553, 17.337], [-3.888, 4.84, 17.203], [-1.576, 5.352, 18.098], [2.346, 4.025, 18.043], [-4.596, 2.655, 18.372], [-0.765, 1.269, 18.039], [0.756, 5.731, 18.894], [4.602, 4.432, 19.004], [-2.242, 3.096, 18.879], [1.515, 1.816, 18.864], [-3.814, 4.823, 19.774], [-0.017, 3.594, 19.858], [-0.75, 7.519, 19.769], [3.051, 6.249, 19.797], [-1.562, 5.346, 20.803], [2.326, 3.992, 20.639], [-4.625, 2.66, 20.836], [-0.767, 1.31, 20.636]]}}], "notes_on_the_results": {"notes": ["at hole barriers under 0.48 eV the Fermi level is inside r²SCAN's own valence band, whose holes may hold the barrier up", "the search could add or remove atoms at the chemical potentials given, as if from a reservoir, and the interface energy includes what that gained; had the two crystals been their only source, with pure elements left over, the same cells would give 2.42 J/m², or less if those elements reacted in turn"]}, "run_times": ["structure search with the learned potential PET-MAD (185 atoms): 957 s on 16 vCPUs (AMD EPYC).", "r²SCAN relaxation in our DFT code (185 atoms): 138 s on 16 vCPUs (AMD EPYC).", "r²SCAN single point in our DFT code (185 atoms): 2,162 s on 16 vCPUs (Intel Xeon)."]}